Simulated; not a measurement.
{"formula": "La2IrPd3As4", "space_group": "P-4m2", "property": "Bader charges", "method": {"name": "r²SCAN, with Bader's analysis of the density", "program": "our DFT code", "known_error": "In our tests on over 100 crystals, our DFT code's and VASP's mean charges of an element differed by 0.01 e in the median, and by about 0.3 e at most, in perchlorates, where our DFT code's match a calculation with all the electrons."}, "notes": ["Sites are numbered by element in the order of the structure's list, and are given only where an element's atoms differ by 0.05 e or more.", "A Bader charge is not an oxidation state: in a salt it's usually smaller, and in an alloy it also counts how the atoms share the space.", "Our own script averages the atoms' charges, and gives any maximum of the density on a bond between two like atoms of a non-metal or metalloid to those atoms.", "Electrons between the atoms, as in an electride, count as an atom's unless the density has a maximum there.", "The values leave out spin–orbit coupling."], "caution": "The crystal's structure or ground state is in some doubt; see the notes after the results.", "structure": {"cell": {"a": 4.434, "c": 9.9}, "sites": [["La", "2g", 0, 0.5, 0.2499], ["Ir", "1a", 0, 0, 0], ["Pd", "1b", 0.5, 0.5, 0], ["Pd", "2g", 0, 0.5, 0.6206], ["As", "1c", 0.5, 0.5, 0.5], ["As", "1d", 0, 0, 0.5], ["As", "2g", 0, 0.5, 0.8719]], "relaxed_in": "r²SCAN", "starting_structure": "a calculated one from the Alexandria database"}, "values": {"mean_charges_e": {"La": 1.64, "Ir": -0.73, "Pd": -0.43, "As": -0.31}, "charges_of_unlike_sites_e": {"Pd1": -0.33, "Pd2": -0.49}, "mean_basin_volumes_Å3": {"La": 21.4, "Ir": 21.6, "Pd": 18.4, "As": 18.7}}, "ground_state": {"method": "r²SCAN", "program": "our DFT code", "energy_above_hull_meV_per_atom": 105, "magnetic_order": "ferromagnetic", "kind_of_order_is_decided_in_this_method": false}, "notes_on_the_results": {"notes": ["The remaining notes are on the crystal's structure and ground state.", "The magnetic order is undecided, since the lowest states are too close to rank with confidence. DFT often gives a metal weak moments that the real one lacks, so this one's may not be real."]}, "run_times": {"this_property": ["Our DFT code, r²SCAN single point with Bader charges (10 atoms, 512 k-points, spin-polarised): 68 s on 16 vCPUs (Intel Xeon)."]}}